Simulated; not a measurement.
{"formula": "SrNiO3", "space_group": "Pm-3m", "property": "phonon spectrum", "method": {"name": "harmonic phonons by finite displacements in r²SCAN+U", "program": "The DFT code for the forces and phonopy 4.13 for the dynamical matrices, with our own scripts for the force constants, their interpolation and the sums", "known_error": "In our tests on crystals that r²SCAN makes magnetic metals, the highest optical frequency at Γ, without any longitudinal shift, was typically 4% from the measured one and at worst 19% (12 crystals), but it gave a stable ferromagnet (hcp Co) a large imaginary mode in two programs. Those tests had phonopy's usual interpolation, and not this one, which hasn't been tested against measurement. It's least sure for the softest sound waves, which it can make too stiff or too soft, and so for the displacements, above all in layers, chains or molecules."}, "notes": ["The force constants are from frozen waves at 5 distinct wavevectors, on a superlattice that is at least 10 Å across. 2 further waves were calculated apart, and the interpolation doesn't use them.", "In its magnetic state the force constants repeat in a cell 2 times the primitive one, in which modes are counted.", "The electrons are smeared by 0.15 eV, which weakens any anomaly that comes from the Fermi surface.", "The modes are counted in a larger cell than the crystal's primitive one, and each wave holds several of the crystal's own. So Γ, the zone's boundary and a wave that doubles the cell are here the larger cell's, and no frequency counts as the crystal's value at one of those.", "The sums over the modes are given whether or not the crystal survives to each temperature, and leave out anharmonicity, thermal expansion, the electrons' part and the spins' part.", "The forces are those of its calculated ferrimagnetic order at 0 K.", "The k-points can move a metal's low modes far: in our tests a denser mesh raised one by half in one metal, and made a large imaginary one real in another.", "The spectrum is that of this magnetic state, and weak moments that the real metal lacks could hide an instability.", "An instability that the Fermi surface causes between the calculated wavevectors could be missed, as could a weak one to a uniform strain.", "The Debye temperature is that of a Debye spectrum with the same mean frequency, and can lie far from the usual one, which rests on the sound waves.", "Wavevectors q are in the reciprocal axes of the conventional cell.", "The remaining notes are on the crystal's structure and ground state.", "r²SCAN+U can choose the wrong magnetic order, or give one to a crystal that really has none."], "caution": "Some of these results are doubtful; see the notes after them.", "structure": {"cell": {"a": 3.833}, "sites": [["Sr", "1a", 0, 0, 0], ["Ni", "1b", 0.5, 0.5, 0.5], ["O", "3c", 0, 0.5, 0.5]], "relaxed_in": "r²SCAN+U (U = 2.4 eV on Ni)", "starting_structure": "a calculated one from the Materials Project"}, "values": {"has_imaginary_modes": false, "highest_frequency_cm-1": 536, "dispersion_in_the_larger_cell_cm-1": {"(ζ, 0, 0)": {"ζ = 0": [0, 0, 0, 72, 72, 72, 152, 152, 152, 165, 165, 165, 201, 201, 201, 225, 225, 225, 299, 299, 299, 314, 314, 314, 460, 481, 482, 535, 536, 536], "ζ = 1/4*": [61, 61, 75, 109, 109, 114, 133, 148, 148, 157, 157, 192, 204, 204, 209, 228, 229, 238, 247, 281, 281, 295, 295, 334, 458, 460, 473, 489, 515, 516], "ζ = 1/2": [94, 106, 106, 112, 135, 140, 140, 144, 144, 181, 185, 188, 188, 212, 212, 223, 224, 234, 235, 253, 272, 287, 287, 355, 460, 468, 478, 495, 519, 519]}, "(ζ, ζ, 0)": {"ζ = 0": [0, 0, 0, 72, 72, 72, 152, 152, 152, 165, 165, 165, 201, 201, 201, 225, 225, 225, 299, 299, 299, 314, 314, 314, 460, 481, 482, 535, 536, 536], "ζ = 1/4*": [83, 89, 90, 107, 126, 138, 139, 139, 143, 147, 156, 197, 203, 208, 227, 229, 230, 238, 238, 264, 280, 281, 284, 315, 443, 464, 466, 470, 479, 494], "ζ = 1/2": [94, 106, 106, 112, 135, 140, 140, 144, 144, 181, 185, 188, 188, 212, 212, 223, 224, 234, 235, 253, 272, 287, 287, 355, 460, 468, 478, 495, 519, 519]}, "(ζ, ζ, ζ)": {"ζ = 0": [0, 0, 0, 72, 72, 72, 152, 152, 152, 165, 165, 165, 201, 201, 201, 225, 225, 225, 299, 299, 299, 314, 314, 314, 460, 481, 482, 535, 536, 536], "ζ = 1/8*": [61, 61, 72, 94, 95, 99, 139, 147, 147, 166, 174, 175, 175, 206, 206, 225, 225, 248, 279, 279, 280, 299, 299, 314, 452, 460, 461, 502, 503, 508], "ζ = 1/4": [105, 105, 105, 105, 113, 113, 121, 121, 161, 161, 161, 161, 226, 226, 230, 230, 230, 230, 259, 259, 259, 259, 289, 289, 455, 455, 456, 456, 464, 464]}}, "density_of_states": {"bin_width_cm-1": 40, "percent_of_modes": [0, 2, 12, 16, 12, 15, 13, 7, 2, 0, 0, 12, 7, 0]}, "mean_frequency_cm-1": 247, "mean_frequency_by_element_cm-1": {"Sr": 128, "Ni": 250, "O": 286}, "debye_temperature_of_the_mean_frequency_K": 474, "widest_gap_cm-1": 87, "branch_groups": [{"branches": 24, "range_cm-1": [0, 355], "kinetic_energy_percent": {"O": 52, "Sr": 25, "Ni": 23}}, {"branches": 6, "range_cm-1": [442, 536], "kinetic_energy_percent": {"O": 91}}], "zero_point_energy_meV_per_atom": 46.0, "vibrational_free_energy_meV_per_atom": {"50 K": 46, "100 K": 44, "200 K": 31, "298 K": 8, "600 K": -100, "1000 K": -302}, "vibrational_entropy_J_per_K_mol_atoms": {"50 K": 1.6, "100 K": 7.0, "200 K": 17.6, "298 K": 25.8, "600 K": 42.0, "1000 K": 54.4}, "isochoric_heat_capacity_J_per_K_mol_atoms": {"50 K": 4.2, "100 K": 11.5, "200 K": 18.9, "298 K": 21.7, "600 K": 24.1, "1000 K": 24.6}, "isochoric_specific_heat_at_298_K_J_per_g_K": 0.56, "mean_on_site_force_constant_N_per_m": {"Sr": 90, "Ni": 243, "O": 95}, "rms_displacement_along_one_axis_at_298_K_Å": {"Sr": 0.082, "Ni": 0.062, "O": 0.12}, "rms_displacement_along_one_axis_at_0_K_Å": {"Sr": 0.04, "Ni": 0.037, "O": 0.07}}, "ground_state": {"method": "r²SCAN+U", "program": "dft", "energy_above_hull_meV_per_atom": 147, "magnetic_order": "ferrimagnetic"}, "notes_on_the_results": {"notes": ["For the interpolation, each force constant is shared among its pair's periodic images, with weights that fall as the seventh power of their distance, and the shares are then adjusted to meet Born and Huang's conditions of rotational invariance and zero stress. That leaves the modes at the superlattice's own wavevectors as they were calculated.", "Calculated apart, the lowest mode is 49 cm⁻¹ at q = (1/8, 1/8, 0), where the interpolation gives 40, and 49 cm⁻¹ at q = (1/8, 1/8, 0), where the interpolation gives 40.", "At Γ the optical modes are at 72, 72, 72, 152, 152 (×2), 165 (×3), 201, 201 (×2), 225, 225, 225, 299, 299 (×2), 314 (×3), 460, 481, 482, 535 and 536 (×2) cm⁻¹.", "On the zone's boundary, where a wave doubles the cell, the lowest mode at each point is 94 cm⁻¹ at q = (1/2, 0, 0) and 105 cm⁻¹ at q = (1/4, 1/4, 1/4). The softest has 100% of its kinetic energy on O. O moves furthest.", "It's calculated as a metal, without LO–TO splitting, so if the real crystal has a gap, the top of each band of modes may be too low.", "The dispersion's lines are in the reciprocal axes of the conventional cell, and run from Γ up to the wave that doubles the cell in which modes are counted, so each point also has the modes that are folded onto it. A point with * is interpolated, which is least sure for the lowest branches, and can make a real mode imaginary, or an imaginary one real. The moments make some equivalent directions unlike. Each line is only one of those, and its indices don't say which.", "The remaining notes are on the crystal's structure and ground state.", "The crystal's relaxation began in space group Pnma with 20 atoms in the primitive cell, and ended within 0.03 Å of the higher symmetry of space group Pm-3m.", "The crystal lies 147 meV per atom above another structure of this formula, one from our own calculations in space group Pnma.", "The crystal comes out as a metal with its U, which suits insulators: a U favours moments, and an order of charges or orbitals that would open a gap can be missed."]}, "run_times": {"this_property": ["r²SCAN+U single point, 58 runs (spin-polarised): from 18 s (20 atoms, 256 k-points) to 14 min (80 atoms, 70 k-points) on 16 vCPUs, summing to 2.8 h.", "phonopy, phonon spectrum and thermal properties from given force constants (10 atoms): 3 s on 4 vCPUs (AMD EPYC).", "phonopy, phonon spectrum and thermal properties from given force constants (10 atoms): 6 s on 1 vCPU (Intel Xeon).", "phonopy, phonon density of states from given force constants (10 atoms): 2 s on 1 vCPU (Intel Xeon).", "phonopy, phonon dispersion from given force constants (10 atoms): 1 s on 1 vCPU (Intel Xeon).", "Together these used 44 vCPU-hours."]}}